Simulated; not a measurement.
{"formula": "Sc3Pd2", "space_group": "P4/mmm", "property": "electric field gradients and quadrupole couplings", "method": {"name": "r²SCAN", "program": "our DFT code", "known_error": "In our tests on 74 crystals, none a known magnet or with a U, 83 quadrupole couplings lay typically 10% from the measured ones, but small ones can be far off, and in four salts with nearly degenerate d orbitals Fe's Mössbauer splittings were mostly 1.6 to 3 times too large."}, "notes": ["The gradients are for atoms at rest. Vzz is the tensor's principal value of largest size. A coupling is the size of eQVzz/h, for the isotope's tabulated quadrupole moment Q (Stone, IAEA, INDC(NDS)-0833, 2021). A site's number counts its element's sites in the structure's order.", "The gradients are those of the magnetic state, whose order, uneven filling of the orbitals or slight distortion can give a site a gradient or an asymmetry that the structure's symmetry forbids. Where it makes a site's atoms differ, the largest is given. An NQR line leaves out the hyperfine field of that order, which would split it.", "The remaining notes are on the crystal's structure and ground state.", "r²SCAN can give a metal moments that are too large, or that the real one lacks, and can choose the wrong order."], "caution": "Some of these results are doubtful; see the notes after them.", "values": {"sites": {"Sc1": {"Vzz_1e21_V_per_m2": -0.28, "asymmetry": 0.0, "Vzz_axis": "along c", "isotope": "45Sc", "quadrupole_coupling_size_MHz": 1.5, "highest_NQR_line_MHz": 0.321}, "Sc2": {"Vzz_1e21_V_per_m2": 0.63, "asymmetry": 0.0, "Vzz_axis": "along c", "isotope": "45Sc", "quadrupole_coupling_size_MHz": 3.35, "highest_NQR_line_MHz": 0.719}, "Sc3": {"Vzz_1e21_V_per_m2": 0.18, "asymmetry": 0.0, "Vzz_axis": "along c", "isotope": "45Sc", "quadrupole_coupling_size_MHz": 0.971, "highest_NQR_line_MHz": 0.208}, "Sc4": {"Vzz_1e21_V_per_m2": 0.33, "asymmetry": 0.0, "Vzz_axis": "along c", "isotope": "45Sc", "quadrupole_coupling_size_MHz": 1.73, "highest_NQR_line_MHz": 0.371}, "Pd1": {"Vzz_1e21_V_per_m2": null}, "Pd2": {"Vzz_1e21_V_per_m2": -1.56, "asymmetry": 0.0, "isotope": "105Pd", "quadrupole_coupling_size_MHz": 24.8, "highest_NQR_line_MHz": 7.45}}}, "structure": {"cell": {"a": 3.302, "c": 17.754}, "sites": [["Sc", "1a", 0, 0, 0], ["Sc", "1d", 0.5, 0.5, 0.5], ["Sc", "2g", 0, 0, 0.1854], ["Sc", "2g", 0, 0, 0.369], ["Pd", "2h", 0.5, 0.5, 0.0937], ["Pd", "2h", 0.5, 0.5, 0.2788]], "relaxed_in": "r²SCAN", "starting_structure": "a calculated one from the Alexandria database"}, "ground_state": {"method": "r²SCAN", "program": "our DFT code", "energy_above_hull_meV_per_atom": 49, "magnetic_order": "antiferromagnetic"}, "notes_on_the_results": {"notes": ["In 10²¹ V/m², Vzz comes out as −0.19 (asymmetry 0.00) at Pd1. That isn't given as a value, since it changes much with the k-points.", "At Sc1, a coarser mesh of k-points changes the gradient by 10%.", "At Sc3, a coarser mesh of k-points changes the gradient by 10%.", "The gradient at Pd2 is what is left of large parts that cancel. In our repeats of gradients over 0.3 × 10²¹ V/m² that passed our other checks, our DFT code's and VASP's sizes differed by over a quarter at 3 of 36 sites of Pd and 12 of 55 of Pt.", "At Pd2, a coarser mesh of k-points may change the gradient by up to a quarter, or by 0.04 × 10²¹ V/m² where it is small."]}, "run_times": {"this_property": ["Our DFT code, r²SCAN single point with electric field gradients, 2 runs (20 atoms, spin-polarised): 61 s (242 k-points) and 95 s (484 k-points) on 16 vCPUs (AMD EPYC)."]}}